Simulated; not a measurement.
{"step": "Ru(EtCp)2* → Ru(cyclo[C(CHCH3)CHCHCHCH])(EtCp)* + H*", "covered_by": "H*, 22 in the cell, or 13.6 a nm²", "abbreviations": {"EtCp": "ethylcyclopentadienyl, C7H9"}, "face": "RuAl(100)", "about": "Part of a network of reactions for the thermal atomic layer deposition of RuAl on itself. The slab was cut from the crystal at rev-vdW-DF2's lattice (a = 2.993 Å), and is 8.8 Å thick, with its lowest 57% of atoms held and Al outermost. In rev-vdW-DF2 it had the lowest surface energy of 8 endings of 5 low-index faces that aren't polar, each in its smallest cell, at chemical potentials midway between those of the film's equilibria with its two neighbouring solids. In rev-vdW-DF2's tests of this slab with Cl, CO and an adatom, a finer k-mesh than the energies' moved an energy of adsorption by up to 0.02 eV (0.9%), a wider cell (where the site was the same) by 0.02 eV (0.9%), and more held layers by 0.02 eV (1.2%), where the percentages are of those energies' mean size.", "method": "Plane-wave PAW DFT in our DFT code. rev-vdW-DF2 made the structures and vibrations, from starts that learned potentials proposed, and r²SCAN+rVV10, optB88-vdW and RPBE are single points on those structures. optB88-vdW is close kin to rev-vdW-DF2, so their agreement shows little. RPBE has no dispersion, so it binds large fragments too weakly, to the slab and to each other. A star marks what is adsorbed. Energies are electronic, with no zero-point energy unless they say so. PET-MAD ran with D3 dispersion. The slab is Al72Ru54, with its lowest 72 atoms held, in a cell of 1.61 nm² by 30 Å, with a dipole correction. Its k-mesh is 2×2 shifted for structures and 3×3 for energies, which are extrapolated from a Gaussian smearing of 0.2 eV. Each energy had a search for lower electronic states. rev-vdW-DF2's also tested for a magnet, and the other methods have spin only where it found one. In a bond or a structure the slab's atoms are marked (s) and the layer's (l), and z is from the slab's highest atom under the layer alone. Atoms count as bonded within 1.22 times the sum of their covalent radii plus 0.1 Å, and hollows of different stacking aren't told apart. Wavenumbers are with the slab held still, so by the reduced mass the stretch of a bond to one of its atoms is too low, by up to about half where that atom is much the lighter. The layer is held still too, so the stretch of a heavy atom's bond to one of its light atoms can be several times too low. The layer's copies are spectators, and whatever the equation names is added to them. Every structure has that same count, which stay whole on the slab but are arranged anew, and its energy is taken against the layer alone, as its own search arranged it, which needn't be the lowest way. What is added can squeeze the spectators into the rest of a small cell, which can cost more than on a wide face at this coverage. Only a metal atom that is added, bare or in a complex, may bond to spectators, and not if one of its ligands is their like. Any other bond to one counts as another species, and so as another step. Whether such a layer would form, or last at a process's temperature, isn't tested here. Each reactant and product is at its lowest found, in a cell of its own with the whole layer. But Ru(EtCp)2* was sought by landing the free molecule, so a lower form may lie behind a barrier. A path may pass through such a form, and the values still count from the given one.", "the_layer_alone_in_rev-vdW-DF2": {"copies_by_their_bonds": {"H to 1 Ru": 13, "H to 1 Al": 9}}, "search": "The learned potential PET-MAD began 18 scans and 40 guesses with the bonds half made, tried tops in 112 further arrangements of the spectators, and refined the lowest. DFT tried 3 of its lowest paths, and a lower one may exist. Moves between sites, of the spectators too, are taken to be faster than the step.", "known_errors": ["Against 15 barriers of small molecules on Ru, Rh, Ir and NiAl, derived from measurements (three are those of functionals that match molecular beams, one of them RPBE), the mean absolute error was 0.41 eV (46% of the mean size) in rev-vdW-DF2, 0.50 (55%) in r²SCAN+rVV10, 0.35 (39%) in optB88-vdW and 0.16 (18%) in RPBE. On average rev-vdW-DF2 put the 7 from the gas 0.56 eV (77%) too low, the 5 splittings on the surface 0.29 eV (31%) too low and the 3 recombinations 0.28 eV (22%) too high. In rev-vdW-DF2, 29 differences between them of over 0.2 eV (0.87 on average) were 58% off, and 86% had the right sign. So rev-vdW-DF2 missed our pass mark (0.2 eV and 25%, with differences under 50% off and 85% right in sign). RPBE met it. Trends between faces are barely tested. No measured case had a halogen, a precursor or a large ligand, or was on Mo or a silicide.", "In all 26 whole reactions that were checked against tabulated enthalpies (of metal halides, carbonyls and RuO₄), all four methods put the way from the gaseous precursor to the film too far uphill, by a mean 1.6 to 1.9 eV a molecule (47% to 57% of the mean size). Their spread doesn't show this error, and how it's shared among the steps is unknown.", "That check is of clean faces. Among spectators only two values were checked, water's binding among O on Ru and CO's barrier to burning among O on Rh (with 0.44 of a layer, against the measured 0.5), and the mean absolute error was 0.18 eV (20% of the mean size) in rev-vdW-DF2, 0.33 (37%) in r²SCAN+rVV10, 0.18 (21%) in optB88-vdW and 0.27 (30%) in RPBE. These are too few for a pass.", "A lower arrangement may exist. A fragment that is no step's reactant has seldom had such a start.", "Of 161 random states and tops on covered faces, a search twice as long from another seed found one lower by over 0.1 eV for 29 (18%), by 1.12 eV at most, and only a higher one for 25. It found one for 1 of the 2 that had none.", "In 14 random cases with no spin in the narrower cells, VASP's r²SCAN+rVV10 gave the saddles' heights over their two ends within 0.008 eV of this program's on average (1.0% of their mean size), and 0.04 eV at worst."], "outcome": "The top is a saddle that was converged on DFT's forces, with a negative curvature along its mode. DFT relaxations from its two sides gave the structures before and after it. Those could stop at 0.05 eV/Å, so either may be a shelf and no true minimum.", "top_above_the_reactants_eV": {"covered": {"rev-vdW-DF2": 1.14}, "clean": {"rev-vdW-DF2": 1.18, "r²SCAN+rVV10": 1.23, "optB88-vdW": 1.27, "RPBE": 1.53}}, "top_above_the_free_molecule_eV": {"covered": {"rev-vdW-DF2": -0.47, "r²SCAN+rVV10": -0.18, "optB88-vdW": -0.72, "RPBE": 1.35, "range": "2.07 eV, 304% of their mean size (0.54 eV without RPBE)", "signs": "differ, but only by RPBE's"}, "clean": {"rev-vdW-DF2": 0.44, "r²SCAN+rVV10": 0.44, "optB88-vdW": 0.39, "RPBE": 1.82}}, "rise_of_the_top_from_the_clean_face_eV": {"rev-vdW-DF2": -0.91, "r²SCAN+rVV10": -0.61, "optB88-vdW": -1.12, "RPBE": -0.47, "range": "0.65 eV, 84% of their mean size (0.51 eV without RPBE)", "signs": "agree"}, "rates": {"about": "By transition-state theory, at kT/h over the highest in free energy of the top and the two sides, with no tunnelling, diffusion or count of equivalent paths. Where two fragments meet, a constant is per site, and is to be multiplied by both coverages. The adsorbate's atoms vibrate harmonically on a rigid slab, with imaginary modes and those under 50 cm⁻¹ raised to that, which understates the entropy of what is loosely bound. They leave out the layer's own vibrations and the entropy of its arrangements. The products apart have no energy here, so no rise to them is counted.", "°C": [200, 300, 400], "forward": {"rev-vdW-DF2_zero_point_change_to_the_top_eV": -0.16, "rev-vdW-DF2_prefactor_over_the_top_at_300_°C_per_s": "1.3e+12", "log10_rate_constant_per_s": {"rev-vdW-DF2": [1.6, 3.5, 4.8], "r²SCAN+rVV10": [-2.8, -0.2, 1.7], "optB88-vdW": [2.9, 4.6, 5.8], "RPBE": [-0.4, 1.8, 3.4], "range": [5.7, 4.8, 4.1], "range_without_RPBE": [5.7, 4.8, 4.1]}}, "from_the_gas": {"about": "Of an ideal gas that is trapped at every collision, and then either leaves or takes this step, on 15 sites a nm². It assumes a free way to where the path begins, which may be a ready hole in the layer, so the real chance may be orders of magnitude lower.", "collisions_per_site_and_s_at_10_Pa": [4800.0, 4300.0, 4000.0], "log10_chance_per_collision_if_the_way_in_is_free": {"rev-vdW-DF2": [-0.2, -0.7, -1.3], "r²SCAN+rVV10": [-2.8, -3.2, -3.5], "optB88-vdW": [0.0, 0.0, -0.1], "RPBE": [-19.1, -16.7, -14.9], "range": [19.1, 16.7, 14.8], "range_without_RPBE": [2.8, 3.2, 3.4]}}}, "in_rev-vdW-DF2": {"apart": {"Ru(EtCp)2*": "C to 1 Al", "H*": "H to 1 Al"}, "along_the_path": {"before": {"eV_against_the_top_on_the_structures_mesh": -1.14, "parting_C22–H24_Å": 1.12, "bonded": "C to 1 Al"}, "top": {"eV_against_the_top_on_the_structures_mesh": 0.0, "bonded": "C to 1 Al (×3); H to 1 Al"}, "after": {"eV_against_the_top_on_the_structures_mesh": -1.44, "parting_C22–H24_Å": 2.78, "bonded": "C to 1 Al (×2); H to 1 Ru"}}, "at_the_top": {"bonds_to_the_slab_Å": {"C22–Al(s)": [2.35], "H24–Al(s)": [1.75], "C30–Al(s)": [2.49], "C32–Al(s)": [2.48]}, "own_bonds_Å": {"C2–C6": 1.53, "Ru1–C9": 2.19, "C6–C9": 1.5, "Ru1–C10": 2.18, "C9–C10": 1.44, "Ru1–C12": 2.18, "C10–C12": 1.43, "Ru1–C14": 2.19, "C12–C14": 1.43, "Ru1–C16": 2.18, "C9–C16": 1.44, "C14–C16": 1.43, "C18–C22": 1.53, "Ru1–C25": 2.2, "C22–C25": 1.46, "Ru1–C26": 2.21, "C25–C26": 1.45, "Ru1–C28": 2.18, "C26–C28": 1.44, "Ru1–C30": 2.18, "C28–C30": 1.45, "Ru1–C32": 2.18, "C25–C32": 1.46, "C30–C32": 1.47}, "bader_charge_e": -0.59, "bader_charges_e": {"Ru1": 0.64, "C2": 0.03, "C6": 0.07, "C9": -0.08, "C10": -0.11, "C12": -0.1, "C14": -0.1, "C16": -0.1, "C18": 0.01, "C22": -0.29, "C25": -0.1, "C26": -0.18, "C28": -0.15, "C30": -0.33, "C32": -0.34}, "work_function_eV": {"the_layer_alone": 5.13, "with_it": 4.28}, "wavenumbers_cm-1": "1310i 24 35 42 53 82 86 93 103 123 174 176 188 217 221 254 258 337 366 378 383 406 419 449 464 475 534 580 589 603 618 622 765 780 794 809 820 821 824 832 851 860 865 879 886 892 958 969 976 989 1007 1010 1025 1033 1037 1043 1044 1059 1066 1151 1192 1210 1214 1248 1256 1300 1306 1325 1340 1346 1347 1363 1370 1384 1423 1424 1434 1440 1442 1451 1457 1524 2902 2909 2929 2948 2953 2959 2993 3008 3012 3024 3027 3103 3128 3128 3133 3143 3152", "to_the_nearest_spectators_Å": ["H31–H(l) 1.95", "H23–H(l) 2.29", "H3–H(l) 2.48"]}}, "notes": ["Ru(EtCp)2* is bound differently on the clean face (no bond to the slab), so the two faces' values are of unlike states."], "doubts": ["The barrier to getting through the layer from the gas has no estimate here, and may be what limits this step."], "run_times": ["a search for a fragment's layers with the learned potential PET-MAD (164 atoms): 2,407 s on 16 vCPUs (Intel Xeon).", "anneals by molecular dynamics, and relaxations with a learned potential, and not DFT (148 atoms): 83 s on one shared H100.", "relaxations with a learned potential, and not DFT (148 atoms): 1 s on one shared H100.", "rev-vdW-DF2 relaxation of a slab in our DFT code, 4 runs (148 atoms): 71 to 135 s each on 16 vCPUs (AMD EPYC, Intel Xeon).", "rev-vdW-DF2 single point on a slab in our DFT code, with a search for lower electronic states, 4 runs (148 to 181 atoms): 125 to 480 s each on 16 vCPUs (AMD EPYC, Intel Xeon).", "a search for a fragment's poses with the learned potential PET-MAD (159 atoms): 1,028 s on 16 vCPUs (AMD EPYC).", "a search for a step's saddles with the learned potential PET-MAD, 2 runs (159 to 181 atoms): 1,246 to 3,908 s each on 16 vCPUs (AMD EPYC, Intel Xeon).", "a search for a fragment's poses among spectators with the learned potential PET-MAD (181 atoms): 797 s on 16 vCPUs (Intel Xeon).", "rev-vdW-DF2 search for a saddle and its ends in our DFT code, with the learned potential PET-MAD choosing the steps (181 atoms): 2,550 s on 16 vCPUs (Intel Xeon).", "r²SCAN+rVV10 single point on a slab in our DFT code, with a search for lower electronic states, 2 runs (148 to 181 atoms): 229 to 292 s each on 16 vCPUs (AMD EPYC).", "optB88-vdW single point on a slab in our DFT code, with a search for lower electronic states, 2 runs (148 to 181 atoms): 82 to 142 s each on 16 vCPUs (AMD EPYC, Intel Xeon).", "RPBE single point on a slab in our DFT code, with a search for lower electronic states, 2 runs (148 to 181 atoms): 68 to 76 s each on 16 vCPUs (AMD EPYC).", "rev-vdW-DF2 force constants of an adsorbate by finite differences in our DFT code, 6 runs (181 atoms): 876 to 3,539 s each on 16 vCPUs (AMD EPYC, Intel Xeon)."]}